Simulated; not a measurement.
{"formula": "C22H18O8", "space_group": "P-1", "property": "orbital make-up of the electronic states", "method": {"name": "r²SCAN+rVV10, with Löwdin's projections of the states", "program": "our DFT code", "known_error": "In our tests on 61 crystals, our DFT code and VASP agreed within 0.05 eV on a centre and 1 point on a share nine times in ten, but another choice of orbitals often changes a share by 10 to 60% of itself, and typically moves a centre by 0.1 eV, or by 0.3 for an early metal's d and 0.7 for a metal's p."}, "notes": ["Our DFT code projects the states on free atoms' orbitals, made orthogonal by Löwdin's method, and our own script averages over energy, so counts and shares are approximate.", "A shell's centre is the mean energy of the middle 80% of its filled states, over all its element's atoms, and its marks are the means around their 10% and 90% points. Its count includes its share of the bonds, so a formally empty shell has one too.", "What a shell has below the lowest energy that is counted, as in the 2s bands of N, O and F, is left out, so its count can be short.", "Energies are from the valence-band top, and states are counted down to −12 eV. A shell may have gaps between its marks, so its centre is a mean and needn't be a level. Weight in a distant band can pull a mark far out, and the centre too.", "The shares of the highest filled and the lowest empty state are means over any states that are degenerate with them. Those within 0.3 eV can differ, since a flatter band nearby can outweigh that state.", "The rest of the states lies in shells that aren't named, such as most elements' outer s, or in no orbital, as between the atoms.", "The remaining notes are on the crystal's structure and ground state.", "In a crystal of molecules, the gap in r²SCAN+rVV10 was typically 35 to 45% narrower than by G₀W₀ in our tests."], "structure": {"cell": {"a": 5.526, "b": 7.95, "c": 10.708, "alpha": 102.25, "beta": 104.45, "gamma": 96.95}, "sites": [["C", "2i", 0.0092, 0.147, 0.4499], ["C", "2i", 0.0589, 0.3305, 0.0923], ["C", "2i", 0.1051, 0.2106, 0.8752], ["C", "2i", 0.1103, 0.8612, 0.4508], ["C", "2i", 0.1185, 0.0092, 0.3995], ["C", "2i", 0.1322, 0.8991, 0.1594], ["C", "2i", 0.1788, 0.7766, 0.9423], ["C", "2i", 0.201, 0.3233, 1.0015], ["C", "2i", 0.2335, 0.7114, 0.4075], ["C", "2i", 0.2359, 0.0271, 0.2899], ["C", "2i", 0.2726, 0.8922, 0.067], ["H", "2i", 0.0155, 0.2622, 0.411], ["H", "2i", 0.1318, 0.4195, 0.1904], ["H", "2i", 0.2174, 0.2049, 0.805], ["H", "2i", 0.1864, 0.4908, 0.64], ["H", "2i", 0.2897, 0.7677, 0.8715], ["H", "2i", 0.3871, 0.4051, 0.0304], ["H", "2i", 0.449, 0.6158, 0.6781], ["H", "2i", 0.4563, 0.9773, 0.0962], ["H", "2i", 0.5112, 0.6424, 0.3433], ["O", "2i", 0.1535, 0.5624, 0.4121], ["O", "2i", 0.3643, 0.5108, 0.6934], ["O", "2i", 0.4057, 0.1524, 0.3095], ["O", "2i", 0.4311, 0.7521, 0.3663]], "relaxed_in": "r²SCAN+rVV10", "starting_structure": "a measured one from the Crystallography Open Database"}, "values": {"filled_shells": {"C 2p": {"electrons_per_atom": 2.7, "centre_eV": -4.4, "lower_mark_eV": -9.1, "upper_mark_eV": -0.6}, "H 1s": {"electrons_per_atom": 0.6, "centre_eV": -5.68, "lower_mark_eV": -9.4, "upper_mark_eV": -2.5}, "O 2p": {"electrons_per_atom": 4.7, "centre_eV": -3.7, "lower_mark_eV": -7.8, "upper_mark_eV": -0.7}}, "shares_within_0.3_eV_of_the_valence_band_top_percent": {"C 2p": 68, "O 2p": 29, "H 1s": 1, "the rest": 2}, "shares_within_0.3_eV_of_the_conduction_band_bottom_percent": {"C 2p": 75, "O 2p": 21, "the rest": 4}, "shares_of_the_highest_filled_state_percent": {"C 2p": 99, "O 2p": 1}, "shares_of_the_lowest_empty_state_percent": {"C 2p": 77, "O 2p": 19, "H 1s": 1, "the rest": 4}}, "ground_state": {"method": "r²SCAN+rVV10", "program": "our DFT code", "energy_above_hull_meV_per_atom": 192, "magnetic_order": "none"}, "notes_on_the_results": {"notes": ["The remaining notes are on the crystal's structure and ground state.", "Its volume ends 8% smaller than in the measured structure from which it began. The calculation leaves out thermal and zero-point expansion."]}, "run_times": {"this_property": ["Our DFT code, r²SCAN+rVV10 single point with density of states (48 atoms, 60 k-points, 528-point k-mesh for the density of states): 95 s on 16 vCPUs (AMD EPYC)."]}}